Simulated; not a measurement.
{"formula": "Au3Ga2Bi2", "space_group": "C2/m", "property": "Bader charges", "method": {"name": "r²SCAN, with Bader's analysis of the density", "program": "our DFT code", "known_error": "In our tests on over 100 crystals, our DFT code's and VASP's mean charges of an element differed by 0.01 e in the median, and by about 0.3 e at most, in perchlorates, where our DFT code's match a calculation with all the electrons."}, "notes": ["Sites are numbered by element in the order of the structure's list, and are given only where an element's atoms differ by 0.05 e or more.", "A Bader charge is not an oxidation state: in a salt it's usually smaller, and in an alloy it also counts how the atoms share the space.", "Our own script averages the atoms' charges, and gives any maximum of the density on a bond between two like atoms of a non-metal or metalloid to those atoms.", "Electrons between the atoms, as in an electride, count as an atom's unless the density has a maximum there.", "The values leave out spin–orbit coupling."], "structure": {"cell": {"a": 10.587, "b": 4.311, "c": 7.409, "beta": 90.14}, "sites": [["Au", "2a", 0, 0, 0], ["Au", "4i", 0.2124, 0, 0.7688], ["Ga", "4i", 0.3628, 0, 0.0571], ["Bi", "4i", 0.1452, 0, 0.3785]], "relaxed_in": "r²SCAN", "starting_structure": "a calculated one from the Alexandria database"}, "values": {"mean_charges_e": {"Au": -0.72, "Ga": 0.65, "Bi": 0.43}, "charges_of_unlike_sites_e": {"Au1": -0.61, "Au2": -0.77}, "mean_basin_volumes_Å3": {"Au": 24.8, "Ga": 15.8, "Bi": 31.6}}, "ground_state": {"method": "r²SCAN", "program": "our DFT code", "energy_above_hull_meV_per_atom": 59, "magnetic_order": "none"}, "run_times": {"this_property": ["Our DFT code, r²SCAN single point with Bader charges (7 atoms, 540 k-points): 10 s on 16 vCPUs (AMD EPYC)."]}}